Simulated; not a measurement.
{"formula": "YMg5Ag2", "space_group": "Immm", "property": "optical response and colour of a metal", "method": {"name": "r²SCAN", "program": "dft", "known_error": "In our tests on 21 metals, its reflectance near 633 nm missed the measured one by 4 percentage points in the median, but by 19 to 28 in copper, TiN and AuAl₂, and in an earlier test by 38 in VN."}, "notes": ["The spectrum is that of independent particles, without local fields or spin–orbit coupling. The free electrons' damping isn't calculated, but taken as 0.1 eV. The transitions between bands are smeared by 0.1 eV, and their lifetimes, which would smooth peaks and dips, are left out.", "A reflectance is a flat surface's at normal incidence, and the colour is that of its mirror reflection in daylight. They and ε are means over polarisations. The film is free-standing and has that mean ε, and the sunlight is AM1.5G. The sphere is far smaller than the wavelength, and a value for a range is a mean over photon energy.", "r²SCAN puts the filled d bands of Ag too high, so any transitions from them begin too low, in a true metal by some tenths of an eV.", "The lowest plasmon is taken as the first energy at which ε₁ rises through zero with an ε₂ under 2, or under 5 if that zero is sharp. The strongest peak of energy loss can lie far higher. Over 8 eV ε₁ often grazes zero, so the plasmon can be many eV wide, and another zero could have counted. Its energy hasn't been tested against measurement."], "structure": {"cell": {"a": 3.625, "b": 8.765, "c": 11.082}, "sites": [["Y", "2a", 0, 0, 0], ["Mg", "2d", 0.5, 0, 0.5], ["Mg", "8l", 0, 0.2046, 0.356], ["Ag", "4j", 0.5, 0, 0.2349]], "relaxed_in": "r²SCAN", "starting_structure": "a calculated one from the Alexandria database"}, "values": {"unscreened_plasma_energy_of_free_electrons_eV": 5.38, "least_unscreened_plasma_energy_over_polarisations_eV": 5.14, "polarisation_of_plasmon_and_onset": "along a", "lowest_plasmon_eV": 10.28, "interband_onset_eV": null, "reflectance_percent": {"450 nm": 67, "550 nm": 69, "633 nm": 69, "650 nm": 69}, "permittivity_at_633_nm": {"ε1": -13, "ε2": 18}, "interband_ε2": {"0.5 eV": 69, "0.75 eV": 61, "1 eV": 31, "1.25 eV": 26, "1.5 eV": 21, "2 eV": 17, "3 eV": 8.1, "5 eV": 1.9}, "plasmonic_quality_−ε1/ε2_at_633_nm": 0.72, "colour_CIELAB": {"L*": 86, "a*": 0, "b*": 1, "C*": 1}, "sunlight_absorbed_by_an_opaque_piece_percent": 28, "daylight_through_a_10_nm_film_percent": 25, "width_of_hyperbolic_range_eV": 0.0, "absorption_of_a_small_sphere_in_water_um2_per_um3": {"400 to 700 nm": 17, "700 to 1350 nm": 4.3}, "mean_interband_ε2_from_800_to_2500_nm": 41}, "ground_state": {"method": "r²SCAN", "program": "dft", "energy_above_hull_meV_per_atom": 25, "magnetic_order": "none"}, "notes_on_the_results": {"notes": ["The free electrons' plasma energy is 5.38 eV (5.8 along a, 5.2 along b and 5.1 along c). The plasmon is given for light polarised along a, where the crystal conducts best. With the transitions between bands, the lowest plasmon lies at 10.28 eV, where that polarisation's ε₁ rises through zero and ε₂, with the free electrons' part, is 0.45.", "For light polarised along a, the ε₂ of the transitions between bands is already over 1 at 0.3 eV, the lowest energy that is looked at, so no onset is given. A clear window, in which it stays under 1 just above the plasmon, is looked for only where the plasmon lies under 5 eV.", "At 633 nm, depending on the polarisation, it reflects 75% along a, 67% along b and 66% along c, a contrast of 9 points.", "Between 0.5 and 5 eV, a small sphere of it in water absorbs with its most prominent peak at 4.93 eV, where its cross-section for each volume is 267 μm² per μm³ and ε is −3.4 + 1.8i for the polarisation that absorbs most. The sphere's plasmon needs ε₁ near −3.5 and a small ε₂."]}, "run_times": {"this_property": ["r²SCAN single point with independent-particle optics (8 atoms, 375 k-points, 56 empty bands, k·p interpolation between the k-points): 9.8 min on 4 vCPUs (AMD EPYC)."]}}